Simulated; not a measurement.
{"formula": "Cs3Pr2PmSe6", "space_group": "C2/m", "property": "relaxed structure and formation energy", "method": {"name": "r²SCAN+rVV10", "program": "our DFT code"}, "notes": ["A learned potential took the relaxation's first steps, and DFT finished it. No distortion of lower symmetry was looked for, except any that an order of spins or orbitals brings, so the crystal may be unstable against one.", "The hull is built from a list of measured and predicted phases of these elements, in the same method. Most of those were relaxed by a learned potential and then loosely by DFT, which in a few left the potential's cell as it was.", "The density takes Pm's mass number as 145.", "A label such as Cs1 counts that element's sites, in the structure's order.", "The formation energy is relative to bcc Cs, double hcp Pr, double hcp Pm and trigonal Se.", "Our list of phases has no other structure of this formula, so none was compared.", "Pr and Pm are calculated as trivalent, with their 4f electrons held in the core, so those moments and levels are left out. Their PAW files are pslibrary's, regenerated with an added f projector that was set by agreement with VASP.", "Holding 4f in the core leaves false steps in formation energy from one lanthanide to the next. The energy above the hull mostly cancels these steps. A frozen 4f shell overstates the lanthanides' contraction. In our r²SCAN tests against measured cells, insulators' volumes were typically 2% too large with Pr or Nd and 1 to 2% too small with Dy to Tm, against 0.5% too large with Y, La or Lu.", "Promethium has no stable isotope, so this crystal is radioactive.", "The gap in r²SCAN+rVV10 is usually too narrow, but the 4f levels that are left out, above all Pr's and Tb's, can really lie inside a wide gap, and make the real one narrower still."], "structure": {"cell": {"a": 7.557, "b": 13.088, "c": 8.715, "beta": 106.8}, "sites": [["Cs", "2a", 0, 0, 0], ["Cs", "4g", 0, 0.3325, 0], ["Pr", "4h", 0, 0.1666, 0.5], ["Pm", "2d", 0, 0.5, 0.5], ["Se", "4i", 0.2348, 0, 0.6932], ["Se", "8j", 0.2291, 0.3352, 0.6928]], "relaxed_in": "r²SCAN+rVV10", "before_relaxation": {"source": "a calculated one from the Alexandria database", "space_group": "C2/m", "cell": {"a": 7.647, "b": 13.245, "c": 8.79, "beta": 106.86}, "sites": [["Cs", "2a", 0, 0, 0], ["Cs", "4g", 0, 0.3326, 0], ["Pr", "4h", 0, 0.1666, 0.5], ["Pm", "2d", 0, 0.5, 0.5], ["Se", "4i", 0.2338, 0, 0.6912], ["Se", "8j", 0.2286, 0.335, 0.6909]]}}, "values": {"formation_energy_eV_per_atom": -2.027, "energy_above_hull_meV_per_atom": 2, "band_gap_eV": 2.09, "gap_is_direct": false, "least_direct_gap_eV": 2.42, "density_g_per_cm3": 5.23, "volume_Å3_per_atom": 34.38, "magnetic_order_without_4f_moments": "none", "dimensions_of_bonding": 3, "is_polar": false, "nearest_neighbours_Å": {"Pm–Se": 2.97, "Pr–Se": 3.0, "Cs–Se": 3.58}, "neighbours": {"Cs1": "6 Se (4 at 3.58 and 2 at 3.61 Å)", "Cs2": "6 Se (2 at 3.58, 2 at 3.59 and 2 at 3.61 Å)", "Pr": "6 Se at 3.00 Å [PrSe₆ octahedron, angles 85 to 94°]", "Pm": "6 Se at 2.97 Å [PmSe₆ octahedron, angles 87 to 93°]", "Se1": "1 Pm at 2.97 Å, 2 Pr at 3.00 Å and 3 Cs (2 at 3.59 and 1 at 3.61 Å)", "Se2": "1 Pm at 2.97 Å, 2 Pr at 3.00 Å and 3 Cs (2 at 3.58 and 1 at 3.61 Å)"}, "lowest_mixture_of_other_formulas": [{"formula": "CsPrSe2", "space_group": "P6_3/mmc", "share_of_atoms": 0.667, "formation_energy_eV_per_atom": -2.025, "structure_is_by_analogy": true}, {"formula": "CsPmSe2", "space_group": "R-3m", "share_of_atoms": 0.333, "formation_energy_eV_per_atom": -2.035, "structure_is_from": "Alexandria"}], "energy_above_that_mixture_meV_per_atom": 2}, "notes_on_the_results": {"notes": ["Through its 6 Se, Pr shares edges with 3 Pr and 3 Pm. Through its 6 Se, Pm shares edges with 6 Pr. That count leaves out Cs.", "No moments survive from a start with parallel spins.", "The band gap is indirect, from Γ to the zone-boundary point k = (0, 1, 0). The least direct gap lies at a point near k = (0.5, 0.39, −0.5). Here k is in the reciprocal axes of the conventional cell."], "on_the_method": {"known_error": "On compounds with a large volume per atom in our tests, it missed measured formation enthalpies by 0.06 eV per atom and volumes by 1.7% on average. Its competing phases and elements may have used any of our builds. Put on one zero, their energies agreed within 0.13 meV per atom in nine of ten, but about one magnetic run in fifty ended in another state."}}, "run_times": {"relaxation_and_ground_state": ["The learned potential PET-OMat, first guess at the structure, which DFT may not use (12 atoms): 9 s on 4 vCPUs (Intel Xeon).", "Our DFT code, r²SCAN+rVV10 single point (12 atoms, 3×3×3 k-mesh, spin-polarised): 29 s on 4 vCPUs (Intel Xeon).", "Our DFT code, r²SCAN+rVV10 single point (12 atoms, 100 k-points): 17 s on 16 vCPUs (Intel Xeon).", "Our DFT code, r²SCAN+rVV10 relaxation (12 atoms, 3×3×3 k-mesh, 5 steps): 11 s on 16 vCPUs (Intel Xeon).", "Our DFT code, r²SCAN+rVV10 single point with band energies, 3 runs (12 atoms, 3×3×3 k-mesh): from 10 s (bands at 36 k-points) to 17 s (bands at 51 k-points) on 16 vCPUs (Intel Xeon), summing to 40 s.", "Together these used 21 vCPU-minutes."]}}